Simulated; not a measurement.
{"formula": "TaCrP", "space_group": "P-62m", "property": "magnetic moments under pressure", "method": {"name": "r²SCAN, from cells of slightly less and more volume with the shape and atoms relaxed, at 0 K", "program": "dft", "known_error": "In our tests of r²SCAN on three strongly magnetic metals, the net moment's fall with pressure was within 12% of the measured one in two of them, but three times too small in YFe₂, and in 29 crystals whose d ln m/d ln V was 1 or more, another meta-GGA found no magnetic order in half, and typically differed by a factor of two in the rest."}, "notes": ["r²SCAN can give V, Cr or Mn moments that are too large, or that the real metal lacks, and may then make it far too soft. In one test, on ten metals in which a third or more of the atoms were of those elements and had at least 1 μB, three bulk moduli were 24 to 43% below the measured ones, and the rest within 18%.", "The values leave out spin–orbit coupling.", "The remaining notes are on the crystal's structure and ground state.", "r²SCAN puts the magnetic metals Cr, Fe and Co too low in energy beside many of their compounds, so one that has been made can seem unstable, most of all where that element is among its competing phases.", "r²SCAN can give a metal moments that are too large, or that the real one lacks, and can choose the wrong order."], "caution": "The crystal's structure or ground state is in some doubt; see the notes after the results.", "values": {"log_moment_slope_with_log_volume": 3.8, "hydrostatic_bulk_modulus_GPa": 215}, "structure": {"cell": {"a": 6.333, "c": 3.474}, "sites": [["Ta", "3f", 0.4107, 0, 0], ["Cr", "3g", 0.7535, 0, 0.5], ["P", "1a", 0, 0, 0], ["P", "2d", "1/3", "2/3", 0.5]], "relaxed_in": "r²SCAN", "starting_structure": "a calculated one from the Open Quantum Materials Database"}, "ground_state": {"method": "r²SCAN", "program": "dft", "energy_above_hull_meV_per_atom": 24, "magnetic_order": "antiferromagnetic"}, "notes_on_the_results": {"notes": ["With 2% less and more volume (steps of 0.02 in ln V), and the shape and atoms relaxed, in the same magnetic order, the pressure changes by +4.51 and −4.08 GPa, which is a bulk modulus of 215 GPa. Each 1% of volume changes a by 0.31% and c by 0.38%.", "The integral of the spin density's size, which is 0.66 μB per atom, changes by −7.67% when squeezed and by +7.53% when stretched, so d ln m/d ln V is 3.80.", "The remaining notes are on the crystal's structure and ground state.", "The crystal lies 24 meV per atom above another structure of this formula, one from the Materials Project in space group Pnma.", "In its magnetic order, a distortion strains the crystal by up to 0.2% and shifts atoms by up to 0.02 Å, which is averaged out in the structure that is given."]}, "run_times": {"this_property": ["r²SCAN relaxation in a fixed cell, 6 runs (18 atoms, 336 k-points, spin-polarised): from 76 s (2 steps) to 3.0 min (5 steps) on 16 vCPUs (Intel Xeon), summing to 14 min."]}}